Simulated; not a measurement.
{"formula": "HfNb4Mo5", "space_group": "P4/mmm", "property": "Bader charges", "method": {"name": "r²SCAN, with Bader's analysis of the density", "program": "our DFT code", "known_error": "In our tests on over 100 crystals, our DFT code's and VASP's mean charges of an element differed by 0.01 e in the median, and by about 0.3 e at most, in perchlorates, where our DFT code's match a calculation with all the electrons."}, "notes": ["Sites are numbered by element in the order of the structure's list, and are given only where an element's atoms differ by 0.05 e or more.", "A Bader charge is not an oxidation state: in a salt it's usually smaller, and in an alloy it also counts how the atoms share the space.", "Our own script averages the atoms' charges, and gives any maximum of the density on a bond between two like atoms of a non-metal or metalloid to those atoms.", "Electrons between the atoms, as in an electride, count as an atom's unless the density has a maximum there.", "The values leave out spin–orbit coupling."], "values": {"mean_charges_e": {"Hf": 1.06, "Nb": 0.56, "Mo": -0.66}, "charges_of_unlike_sites_e": {"Mo1": -0.57, "Mo2": -0.82, "Mo3": -0.55}, "mean_basin_volumes_Å3": {"Hf": 14.6, "Nb": 15.1, "Mo": 18.9}}, "structure": {"cell": {"a": 3.232, "c": 16.225}, "sites": [["Hf", "1a", 0, 0, 0], ["Nb", "2g", 0, 0, 0.2027], ["Nb", "2g", 0, 0, 0.4013], ["Mo", "1d", 0.5, 0.5, 0.5], ["Mo", "2h", 0.5, 0.5, 0.1071], ["Mo", "2h", 0.5, 0.5, 0.3027]], "relaxed_in": "r²SCAN", "starting_structure": "a calculated one from the Alexandria database"}, "ground_state": {"method": "r²SCAN", "program": "our DFT code", "energy_above_hull_meV_per_atom": 42, "magnetic_order": "none"}, "run_times": {"this_property": ["Our DFT code, r²SCAN single point with Bader charges (10 atoms, 484 k-points): 28 s on 4 vCPUs (AMD EPYC)."]}}